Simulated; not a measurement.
{"material": "WC on In₂AsP(001)", "family": "semiconductors under one contact", "design": {"semiconductor": "In2AsP", "face": "(001)", "contact": "WC"}, "name": "WC on In₂AsP(001)", "semiconductor": "In2AsP", "semiconductor_face": "(001)", "contact": "WC", "contact_structure": "WC type", "contact_space_group": "P-6m2", "spin": "none, so any magnetic order is left out", "terminating_element": null, "segregated_element": null, "method": "Periodic cells of alternating semiconductor and contact, each with two interfaces and its own orientation of the contact, which takes the strain. The learned potential PET-MAD chose each cell's endings and arrangement. Our DFT code then relaxed all but the semiconductor's middle in r²SCAN (PAW, 480 eV). A barrier joins r²SCAN's Fermi level to the bulk's HSE06 band edges through the electrostatic potential in that middle, with spin–orbit coupling in the valence edge. It and the interface energy are means of the cell's two interfaces. The interface energy is against the bulk semiconductor and the strained contact, whose strain energy is the learned potential's, at the chemical potentials given, which are in the middle of any range that is left free, and against the pure element for any added atoms. That with no reservoir has each cell at the potentials that favour it least, of those that the two crystals allow with the difference between the two mixed elements held as given. A relaxation has settled once its forces are under 0.12 eV/Å and the next step promises under 0.03 eV, or once they are under 0.35 eV/Å and two steps have gained under 0.03 eV.", "check_against_measurements": {"summary": "The calculated electron barriers were compared with 84 published values, for cleanly laid metals and a few silicides on 16 semiconductors, and their difference between two semiconductors under one contact was 0.42 eV off (root mean square), or 0.38 eV without two partly finished cases. Diamond, SiC, GaN and ZnO were then set aside, as their barriers had been 0.6 to 1.2 eV off in separate checks of changing the contact, and on the other eleven it was 0.30 eV off, against 0.58 eV for predicting none, with barriers that were 0.16 eV too low on average, and nearly 0.4 eV on ZnS, ZnTe and CdTe. The difference between two contacts on one III–V crystal was worse than predicting none, and so was that between two nitrides or other such compounds on Si or Ge. On Ge, counting a later comparison, six of the seven contacts that were calculated under 0.35 eV measure 0.49 to 0.60. The ordered alloys, InAs, GaSb, AlSb, AlP, BP, BAs, BeTe, CdSe, the polar faces of CdS, compound contacts on any of these but Si and Ge, hole barriers, interface energies and the effect of changing the face are unchecked.", "properties": {"electron barrier": {"bar": "missed, with an error in a change of 0.42 eV, against a bar of 0.40 and 1.50 for predicting no change, once two partly finished cases are counted", "least_change_taken_as_resolved": "0.45 eV"}}, "failed": {"a barrier's change between two contacts on one III–V crystal": "an error in a change of 0.22 eV, against a bar of 0.40 and 0.17 for predicting no change", "a barrier's change between two nitrides or other such compounds on Si or Ge": "an error in a change of 0.36 eV, against a bar of 0.40 and 0.26 for predicting no change"}}, "notes": ["arsenic's chemical potential is against its layers as r²SCAN relaxed them, which lie much further apart than in grey arsenic", "every interface is clean and at 0 K; the search lets the outer 3 to 4 Å of each crystal mix, which for a reactive metal can take up most or all of the contact, as that may be only 11 Å thick", "the search is short and can miss the lowest arrangement, and the barriers have no image lowering or band bending", "the k-mesh is shifted to leave out the zone's centre, so states at a band's very edge aren't sampled; a negative barrier means that the Fermi level lies in the band, and its size is rough", "VASP supplied the band edges' small steps from the k-mesh to the true extrema, and the spin–orbit shift", "the two mixed elements' chemical potentials differ as the energies of formation of InAs and InP do, or as nearly as the contact allows", "In₂AsP is an ordered crystal, which stands for the alloy with equal parts"], "caution": "Some of these results are doubtful; see the notes after them.", "electron_barrier_eV": -0.1, "hole_barrier_eV": 0.85, "hse06_band_gap_eV": 0.75, "interface_energy_J_per_m2": 2.06, "interface_energy_with_no_reservoir_J_per_m2": 2.46, "values_are": "means over the cells", "cells_without_a_result": 0, "barrier_standard_error_eV": 0.1, "barrier_standard_error_is": "from the 0.14 eV by which such a contact's cells usually scatter", "chemical_potentials_against_the_elements_eV": {"In": -0.37, "As": -0.39, "P": -0.37, "W": -0.23, "C": -0.23}, "cells": [{"contact_face": "(0001)", "contact_strains_percent": [3.1, -0.8], "area_angstrom2": 90.2, "formula": "C48As21In44P27W60", "electron_barrier_eV": -0.05, "hole_barrier_eV": 0.8, "interface_energy_J_per_m2": 2.0, "rough_electron_barriers_at_the_semiconductors_upper_and_lower_faces_from_the_field_in_its_middle_eV": [-0.16, 0.07], "k_mesh": [4, 2, 1], "largest_force_eV_per_angstrom": 0.084, "relaxation_settled": true, "thickest_mixed_layer_angstrom": 0.0, "contact_atoms": 108, "contact_atoms_over_3.6_angstrom_from_the_semiconductors": 72, "structure_from_the_learned_potential": {"lattice_angstrom": [[4.247, 4.248, 0.0], [-12.742, 8.496, 0.0], [-6.153, 2.464, 40.01]], "species": ["W", "W", "W", "W", "W", "W", "W", "W", "W", "W", "W", "W", "C", "C", "C", "C", "C", "C", "C", "C", "C", "C", "C", "C", "W", "W", "W", "W", "W", "W", "W", "W", "W", "W", "W", "W", "P", "P", "P", "P", "P", "P", "P", "In", "In", "In", "In", "In", "As", "As", "As", "As", "As", "In", "In", "In", "In", "In", "P", "P", "P", "P", "P", "In", "In", "In", "In", "In", "As", "As", "As", "As", "As", "In", "In", "In", "In", "In", "P", "P", "P", "P", "P", "In", "In", "In", "In", "In", "As", "As", "As", "As", "As", "In", "In", "In", "In", "In", "P", "P", "P", "P", "P", "In", "In", "In", "In", "In", "As", "As", "As", "As", "As", "In", "In", "In", "In", "In", "In", "In", "In", "In", "As", "P", "P", "P", "P", "P", "W", "W", "W", "W", "W", "W", "W", "W", "W", "W", "W", "W", "C", "C", "C", "C", "C", "C", "C", "C", "C", "C", "C", "C", "W", "W", "W", "W", "W", "W", "W", "W", "W", "W", "W", "W", "C", "C", "C", "C", "C", "C", "C", "C", "C", "C", "C", "C", "W", "W", "W", "W", "W", "W", "W", "W", "W", "W", "W", "W", "C", "C", "C", "C", "C", "C", "C", "C", "C", "C", "C", "C"], "cartesian_positions_angstrom": [[-0.683, 5.083, -18.041], [-2.803, 2.958, -18.038], [-1.385, 7.914, -18.03], [-7.053, 9.321, -17.986], [-6.339, 6.489, -18.003], [-4.212, 8.611, -18.001], [-3.506, 5.787, -18.018], [-7.766, 12.16, -17.979], [0.021, 2.25, -17.998], [2.146, 4.376, -17.997], [-9.176, 7.195, -17.978], [-9.895, 10.037, -17.971], [0.506, 3.902, -16.634], [-2.305, 4.605, -16.64], [-0.212, 6.72, -16.636], [-5.142, 5.314, -16.617], [-5.853, 8.132, -16.596], [-7.992, 6.007, -16.594], [-8.707, 8.841, -16.576], [-3.009, 7.417, -16.595], [-6.567, 10.954, -16.566], [-11.55, 9.577, -16.57], [-1.638, 1.785, -16.59], [-9.426, 11.695, -16.565], [-0.701, 5.096, -15.257], [-2.882, 3.043, -15.249], [-7.05, 9.275, -15.214], [-1.348, 7.89, -15.227], [-4.208, 8.551, -15.184], [-6.28, 6.471, -15.172], [-7.766, 12.164, -15.153], [-0.054, 2.352, -15.161], [2.072, 4.426, -15.155], [-9.882, 10.001, -15.132], [-9.141, 7.18, -15.127], [-3.458, 5.79, -15.133], [-9.446, 11.676, -13.49], [1.123, 1.166, -13.477], [-6.597, 10.855, -13.474], [-1.824, 1.923, -13.466], [-7.863, 5.94, -13.446], [-1.669, 6.333, -13.404], [-4.757, 6.916, -13.38], [-8.478, 8.614, -12.586], [-0.003, 4.162, -12.538], [-4.045, 4.295, -12.54], [-4.204, 8.559, -11.488], [-8.476, 12.752, -11.32], [-2.066, 4.211, -10.681], [-6.07, 4.25, -10.516], [-6.599, 8.523, -10.51], [-10.298, 8.475, -10.43], [1.83, 4.279, -10.433], [-6.364, 10.597, -8.911], [-2.096, 6.321, -9.019], [-6.368, 6.364, -8.961], [2.122, 2.133, -8.927], [-2.162, 2.207, -8.963], [-8.495, 6.372, -7.501], [0.0, 6.372, -7.501], [-4.247, 6.372, -7.501], [-8.495, 10.62, -7.501], [0.0, 2.124, -7.501], [-8.495, 8.496, -6.048], [-4.247, 4.248, -6.048], [-4.247, 8.496, -6.048], [0.0, 0.0, -6.048], [0.0, 4.248, -6.048], [-10.618, 8.496, -4.501], [-6.371, 4.248, -4.501], [-6.371, 8.496, -4.501], [2.124, 4.248, -4.501], [-2.124, 4.248, -4.501], [-6.371, 10.62, -2.952], [-2.124, 6.372, -2.952], [-6.371, 6.372, -2.952], [2.124, 2.124, -2.952], [-2.124, 2.124, -2.952], [-8.495, 6.372, -1.5], [0.0, 6.372, -1.5], [-4.247, 6.372, -1.5], [-8.495, 10.62, -1.5], [0.0, 2.124, -1.5], [-8.495, 8.496, -0.047], [-4.247, 4.248, -0.047], [-4.247, 8.496, -0.047], [0.0, 0.0, -0.047], [0.0, 4.248, -0.047], [-10.618, 8.496, 1.5], [-6.371, 4.248, 1.5], [-6.371, 8.496, 1.5], [2.124, 4.248, 1.5], [-2.124, 4.248, 1.5], [-6.371, 10.62, 3.048], [-2.124, 6.372, 3.048], [-6.371, 6.372, 3.048], [2.124, 2.124, 3.048], [-2.124, 2.124, 3.048], [-8.495, 6.372, 4.501], [0.0, 6.372, 4.501], [-4.247, 6.372, 4.501], [-8.495, 10.62, 4.501], [0.0, 2.124, 4.501], [-8.495, 8.496, 5.954], [-4.247, 4.248, 5.954], [-4.247, 8.496, 5.954], [0.0, 0.0, 5.954], [0.0, 4.248, 5.954], [-10.618, 8.496, 7.501], [-6.371, 4.248, 7.501], [-6.371, 8.496, 7.501], [2.124, 4.248, 7.501], [-2.124, 4.248, 7.501], [-6.648, 10.632, 9.095], [-1.817, 6.35, 9.144], [-6.534, 6.358, 9.1], [1.892, 2.121, 8.876], [-2.018, 2.126, 9.044], [-8.571, 6.973, 10.985], [0.13, 2.256, 11.064], [0.296, 6.785, 11.116], [-9.134, 10.143, 11.03], [-6.376, 9.174, 11.585], [-3.415, 8.443, 11.714], [-5.62, 6.236, 11.716], [-11.325, 7.929, 11.724], [-2.572, 5.415, 11.749], [2.609, 4.331, 11.759], [-3.942, 6.77, 13.398], [-6.071, 4.642, 13.464], [-6.848, 7.502, 13.44], [0.182, 0.535, 13.478], [-4.69, 9.656, 13.454], [-9.658, 8.289, 13.466], [-7.564, 10.427, 13.459], [2.323, 2.624, 13.517], [1.577, 5.475, 13.572], [-3.274, 3.932, 13.561], [-1.111, 6.09, 13.57], [-0.503, 3.329, 13.599], [-3.521, 8.461, 14.86], [-6.353, 9.186, 14.85], [-5.642, 6.346, 14.864], [-11.312, 7.795, 14.871], [-8.484, 7.057, 14.862], [-9.194, 9.918, 14.882], [2.83, 4.234, 14.92], [0.702, 2.124, 14.923], [-2.806, 5.627, 14.932], [-4.933, 3.508, 14.953], [-2.102, 2.808, 14.98], [0.018, 4.927, 14.99], [-6.831, 7.539, 16.272], [-4.708, 9.659, 16.277], [-4.002, 6.826, 16.297], [-9.664, 8.255, 16.281], [-7.538, 10.377, 16.283], [-6.127, 4.705, 16.305], [-12.5, 8.959, 16.316], [-10.376, 11.086, 16.32], [-3.298, 4.001, 16.357], [1.662, 5.412, 16.365], [-1.177, 6.123, 16.361], [-0.466, 3.29, 16.365], [2.85, 4.228, 17.758], [-11.309, 7.773, 17.719], [0.724, 2.106, 17.755], [-9.185, 9.896, 17.719], [-6.357, 9.189, 17.702], [-3.528, 8.48, 17.718], [-4.946, 3.525, 17.764], [-8.48, 7.065, 17.701], [-5.651, 6.357, 17.717], [-2.825, 5.651, 17.763], [0.011, 4.939, 17.784], [-2.112, 2.815, 17.783], [-10.37, 11.079, 19.166], [-7.538, 10.374, 19.136], [-12.493, 8.955, 19.165], [-9.663, 8.25, 19.138], [-6.834, 7.544, 19.129], [-4.007, 6.837, 19.157], [-1.177, 6.128, 19.191], [-4.71, 9.667, 19.13], [-6.131, 4.712, 19.157], [-3.301, 4.004, 19.191], [-0.465, 3.293, 19.191], [1.66, 5.416, 19.193], [2.848, 4.228, 20.591], [-11.306, 7.771, 20.565], [0.726, 2.107, 20.592], [-9.184, 9.896, 20.569], [-6.355, 9.193, 20.549], [-3.529, 8.484, 20.568], [-4.948, 3.528, 20.603], [-8.481, 7.065, 20.547], [-5.652, 6.359, 20.562], [-2.826, 5.652, 20.604], [0.009, 4.94, 20.61], [-2.114, 2.817, 20.612]]}, "structure_relaxed_in_r2scan": {"lattice_angstrom": [[4.247, 4.248, 0.0], [-12.742, 8.496, 0.0], [-6.154, 2.467, 40.026]], "species": ["W", "W", "W", "W", "W", "W", "W", "W", "W", "W", "W", "W", "C", "C", "C", "C", "C", "C", "C", "C", "C", "C", "C", "C", "W", "W", "W", "W", "W", "W", "W", "W", "W", "W", "W", "W", "P", "P", "P", "P", "P", "P", "P", "In", "In", "In", "In", "In", "As", "As", "As", "As", "As", "In", "In", "In", "In", "In", "P", "P", "P", "P", "P", "In", "In", "In", "In", "In", "As", "As", "As", "As", "As", "In", "In", "In", "In", "In", "P", "P", "P", "P", "P", "In", "In", "In", "In", "In", "As", "As", "As", "As", "As", "In", "In", "In", "In", "In", "P", "P", "P", "P", "P", "In", "In", "In", "In", "In", "As", "As", "As", "As", "As", "In", "In", "In", "In", "In", "In", "In", "In", "In", "As", "P", "P", "P", "P", "P", "W", "W", "W", "W", "W", "W", "W", "W", "W", "W", "W", "W", "C", "C", "C", "C", "C", "C", "C", "C", "C", "C", "C", "C", "W", "W", "W", "W", "W", "W", "W", "W", "W", "W", "W", "W", "C", "C", "C", "C", "C", "C", "C", "C", "C", "C", "C", "C", "W", "W", "W", "W", "W", "W", "W", "W", "W", "W", "W", "W", "C", "C", "C", "C", "C", "C", "C", "C", "C", "C", "C", "C"], "cartesian_positions_angstrom": [[-0.672, 5.075, -18.065], [-2.801, 2.952, -18.068], [-1.37, 7.911, -18.036], [-7.052, 9.313, -17.995], [-6.327, 6.497, -18.02], [-4.201, 8.608, -18.0], [-3.496, 5.789, -18.041], [-7.768, 12.155, -17.99], [0.016, 2.247, -18.01], [2.145, 4.37, -18.008], [-9.175, 7.187, -17.99], [-9.897, 10.031, -17.991], [0.501, 3.9, -16.638], [-2.296, 4.607, -16.645], [-0.209, 6.702, -16.645], [-5.136, 5.314, -16.62], [-5.817, 8.126, -16.587], [-7.976, 5.989, -16.588], [-8.699, 8.838, -16.591], [-2.995, 7.423, -16.57], [-6.56, 10.932, -16.554], [-11.563, 9.574, -16.572], [-1.645, 1.774, -16.594], [-9.429, 11.684, -16.561], [-0.709, 5.098, -15.281], [-2.888, 3.04, -15.289], [-7.042, 9.267, -15.237], [-1.29, 7.875, -15.23], [-4.192, 8.56, -15.177], [-6.256, 6.479, -15.221], [-7.77, 12.137, -15.163], [-0.07, 2.346, -15.189], [2.066, 4.417, -15.176], [-9.9, 9.988, -15.174], [-9.141, 7.18, -15.169], [-3.448, 5.765, -15.182], [-9.438, 11.629, -13.522], [1.126, 1.139, -13.514], [-6.581, 10.818, -13.47], [-1.866, 1.93, -13.465], [-7.82, 6.009, -13.476], [-1.725, 6.315, -13.384], [-4.767, 6.888, -13.378], [-8.542, 8.632, -12.536], [-0.002, 4.142, -12.544], [-4.067, 4.277, -12.544], [-4.189, 8.613, -11.573], [-8.48, 12.736, -11.406], [-2.07, 4.219, -10.694], [-6.082, 4.246, -10.524], [-6.574, 8.522, -10.533], [-10.346, 8.467, -10.422], [1.847, 4.292, -10.448], [-6.362, 10.575, -8.913], [-2.1, 6.325, -9.023], [-6.363, 6.363, -8.972], [2.121, 2.151, -8.934], [-2.161, 2.21, -8.97], [-8.495, 6.372, -7.501], [0.0, 6.372, -7.501], [-4.247, 6.372, -7.501], [-8.495, 10.62, -7.501], [0.0, 2.124, -7.501], [-8.495, 8.496, -6.048], [-4.247, 4.248, -6.048], [-4.247, 8.496, -6.048], [0.0, 0.0, -6.048], [0.0, 4.248, -6.048], [-10.618, 8.496, -4.501], [-6.371, 4.248, -4.501], [-6.371, 8.496, -4.501], [2.124, 4.248, -4.501], [-2.124, 4.248, -4.501], [-6.371, 10.62, -2.952], [-2.124, 6.372, -2.952], [-6.371, 6.372, -2.952], [2.124, 2.124, -2.952], [-2.124, 2.124, -2.952], [-8.495, 6.372, -1.5], [0.0, 6.372, -1.5], [-4.247, 6.372, -1.5], [-8.495, 10.62, -1.5], [0.0, 2.124, -1.5], [-8.495, 8.496, -0.047], [-4.247, 4.248, -0.047], [-4.247, 8.496, -0.047], [0.0, 0.0, -0.047], [0.0, 4.248, -0.047], [-10.618, 8.496, 1.5], [-6.371, 4.248, 1.5], [-6.371, 8.496, 1.5], [2.124, 4.248, 1.5], [-2.124, 4.248, 1.5], [-6.371, 10.62, 3.048], [-2.124, 6.372, 3.048], [-6.371, 6.372, 3.048], [2.124, 2.124, 3.048], [-2.124, 2.124, 3.048], [-8.495, 6.372, 4.501], [0.0, 6.372, 4.501], [-4.247, 6.372, 4.501], [-8.495, 10.62, 4.501], [0.0, 2.124, 4.501], [-8.495, 8.496, 5.954], [-4.247, 4.248, 5.954], [-4.247, 8.496, 5.954], [0.0, 0.0, 5.954], [0.0, 4.248, 5.954], [-10.618, 8.496, 7.501], [-6.371, 4.248, 7.501], [-6.371, 8.496, 7.501], [2.124, 4.248, 7.501], [-2.124, 4.248, 7.501], [-6.861, 10.639, 9.017], [-1.782, 6.341, 9.177], [-6.526, 6.352, 9.12], [1.843, 2.105, 8.924], [-2.106, 2.134, 9.048], [-8.668, 6.817, 10.932], [0.014, 2.383, 11.063], [0.319, 6.727, 11.188], [-9.076, 10.28, 11.026], [-6.481, 9.133, 11.606], [-3.42, 8.436, 11.738], [-5.611, 6.235, 11.757], [-11.233, 7.999, 11.762], [-2.606, 5.418, 11.767], [2.642, 4.329, 11.806], [-3.95, 6.786, 13.422], [-6.088, 4.663, 13.506], [-6.877, 7.495, 13.492], [0.219, 0.557, 13.523], [-4.714, 9.662, 13.502], [-9.638, 8.295, 13.56], [-7.543, 10.458, 13.521], [2.346, 2.627, 13.574], [1.585, 5.459, 13.618], [-3.274, 3.93, 13.581], [-1.114, 6.091, 13.597], [-0.466, 3.306, 13.644], [-3.52, 8.457, 14.872], [-6.352, 9.182, 14.864], [-5.642, 6.345, 14.878], [-11.296, 7.801, 14.896], [-8.484, 7.043, 14.906], [-9.175, 9.938, 14.925], [2.848, 4.242, 14.932], [0.728, 2.136, 14.961], [-2.794, 5.616, 14.922], [-4.928, 3.506, 14.966], [-2.083, 2.803, 14.975], [0.025, 4.916, 14.99], [-6.833, 7.54, 16.307], [-4.713, 9.658, 16.306], [-3.997, 6.821, 16.315], [-9.652, 8.261, 16.338], [-7.528, 10.385, 16.334], [-6.13, 4.708, 16.332], [-12.495, 8.967, 16.362], [-10.366, 11.092, 16.365], [-3.297, 3.996, 16.379], [1.662, 5.42, 16.403], [-1.169, 6.125, 16.382], [-0.462, 3.292, 16.4], [2.86, 4.231, 17.777], [-11.3, 7.774, 17.745], [0.734, 2.105, 17.785], [-9.173, 9.899, 17.756], [-6.35, 9.187, 17.727], [-3.521, 8.47, 17.733], [-4.938, 3.517, 17.777], [-8.47, 7.062, 17.733], [-5.643, 6.349, 17.731], [-2.819, 5.644, 17.769], [0.018, 4.937, 17.798], [-2.108, 2.811, 17.799], [-10.364, 11.084, 19.193], [-7.531, 10.376, 19.16], [-12.488, 8.96, 19.188], [-9.654, 8.254, 19.162], [-6.828, 7.54, 19.142], [-4.004, 6.832, 19.167], [-1.177, 6.126, 19.205], [-4.705, 9.664, 19.144], [-6.128, 4.707, 19.169], [-3.301, 4.002, 19.202], [-0.465, 3.295, 19.212], [1.662, 5.418, 19.211], [2.859, 4.227, 20.615], [-11.29, 7.767, 20.588], [0.737, 2.103, 20.605], [-9.168, 9.893, 20.587], [-6.34, 9.186, 20.56], [-3.521, 8.474, 20.577], [-4.946, 3.517, 20.614], [-8.467, 7.058, 20.563], [-5.641, 6.348, 20.573], [-2.821, 5.645, 20.612], [0.015, 4.936, 20.623], [-2.109, 2.81, 20.619]]}}, {"contact_face": "(0001)", "contact_strains_percent": [1.0, -2.8], "area_angstrom2": 108.3, "formula": "C60As25In52P33W75", "electron_barrier_eV": -0.15, "hole_barrier_eV": 0.9, "interface_energy_J_per_m2": 2.12, "rough_electron_barriers_at_the_semiconductors_upper_and_lower_faces_from_the_field_in_its_middle_eV": [-0.28, -0.01], "k_mesh": [4, 2, 1], "largest_force_eV_per_angstrom": 0.052, "relaxation_settled": true, "thickest_mixed_layer_angstrom": 0.0, "contact_atoms": 135, "contact_atoms_over_3.6_angstrom_from_the_semiconductors": 93, "structure_from_the_learned_potential": {"lattice_angstrom": [[0.0, 8.496, 0.0], [-12.742, -4.248, 0.0], [1.167, 0.133, 40.324]], "species": ["W", "W", "W", "W", "W", "W", "W", "W", "W", "W", "W", "W", "W", "W", "W", "C", "C", "C", "C", "C", "C", "C", "C", "C", "C", "C", "C", "C", "C", "C", "W", "W", "W", "W", "W", "W", "W", "W", "W", "W", "W", "W", "W", "W", "W", "P", "P", "P", "P", "P", "P", "P", "As", "In", "In", "In", "In", "In", "In", "As", "As", "As", "As", "As", "As", "In", "In", "In", "In", "In", "In", "P", "P", "P", "P", "P", "P", "In", "In", "In", "In", "In", "In", "As", "As", "As", "As", "As", "As", "In", "In", "In", "In", "In", "In", "P", "P", "P", "P", "P", "P", "In", "In", "In", "In", "In", "In", "As", "As", "As", "As", "As", "As", "In", "In", "In", "In", "In", "In", "P", "P", "P", "P", "P", "P", "In", "In", "In", "In", "In", "In", "As", "As", "As", "As", "As", "As", "In", "In", "In", "In", "In", "In", "In", "In", "In", "In", "P", "P", "P", "P", "P", "P", "P", "P", "W", "W", "W", "W", "W", "W", "W", "W", "W", "W", "W", "W", "W", "W", "W", "C", "C", "C", "C", "C", "C", "C", "C", "C", "C", "C", "C", "C", "C", "C", "W", "W", "W", "W", "W", "W", "W", "W", "W", "W", "W", "W", "W", "W", "W", "C", "C", "C", "C", "C", "C", "C", "C", "C", "C", "C", "C", "C", "C", "C", "W", "W", "W", "W", "W", "W", "W", "W", "W", "W", "W", "W", "W", "W", "W", "C", "C", "C", "C", "C", "C", "C", "C", "C", "C", "C", "C", "C", "C", "C"], "cartesian_positions_angstrom": [[-6.96, 4.38, -18.313], [-9.511, 2.956, -18.308], [-4.406, 2.958, -18.305], [-6.96, 1.539, -18.303], [-9.512, -2.696, -18.305], [-1.859, 4.378, -18.301], [-12.05, 1.546, -18.301], [-12.05, -1.289, -18.3], [-4.412, 5.797, -18.299], [-4.408, 0.127, -18.292], [-9.503, 0.129, -18.292], [-1.857, 7.212, -18.285], [-6.96, -1.287, -18.29], [-1.856, 1.543, -18.284], [-12.055, 4.378, -18.284], [-8.653, 4.38, -16.914], [-6.103, 2.957, -16.91], [-11.183, 0.126, -16.897], [-3.551, 4.378, -16.885], [-3.561, 7.218, -16.874], [-3.558, 1.54, -16.872], [-11.193, 2.945, -16.876], [-0.986, 5.792, -16.874], [-6.096, 0.121, -16.871], [-11.196, -2.687, -16.869], [-0.987, 2.96, -16.867], [-8.641, 1.543, -16.869], [-6.12, 5.791, -16.863], [-8.654, -1.281, -16.86], [-0.986, 0.133, -16.847], [-6.991, 4.335, -15.513], [-1.837, 4.376, -15.499], [-9.534, -2.738, -15.491], [-9.514, 2.997, -15.489], [-4.446, 2.953, -15.48], [-6.947, 1.554, -15.472], [-12.068, 1.522, -15.455], [-4.395, 0.141, -15.439], [-12.075, -1.264, -15.445], [-4.425, 5.793, -15.444], [-6.987, -1.269, -15.43], [-1.804, 7.206, -15.422], [-1.813, 1.558, -15.406], [-9.548, 0.156, -15.412], [-12.049, 4.378, -15.384], [-3.468, 4.353, -13.752], [-8.743, -1.37, -13.689], [-8.574, 1.701, -13.671], [-3.441, 7.139, -13.657], [-3.501, 1.658, -13.641], [-0.177, 7.076, -13.601], [-0.177, 1.624, -13.585], [-6.224, 5.653, -13.558], [-9.759, 4.328, -13.004], [-5.725, 0.01, -12.955], [-0.064, 4.329, -12.802], [-8.781, 0.138, -11.538], [-0.282, 0.084, -11.458], [-4.176, 4.111, -11.301], [-10.578, 4.304, -10.513], [-6.658, 4.159, -10.639], [-1.755, 4.235, -10.477], [-6.413, 0.0, -10.45], [-11.092, 0.063, -10.537], [-2.624, 0.014, -10.482], [-10.631, -2.026, -8.953], [-10.632, 2.127, -8.946], [-6.358, -2.282, -8.988], [-6.356, 2.217, -8.933], [-2.106, 6.437, -8.969], [-2.099, 2.057, -8.945], [-8.495, -2.124, -7.501], [-8.495, 2.124, -7.501], [-4.247, 6.372, -7.501], [-4.247, 2.124, -7.501], [0.0, 6.372, -7.501], [0.0, 2.124, -7.501], [-8.495, 0.0, -6.048], [-8.495, 4.248, -6.048], [-4.247, 0.0, -6.048], [-4.247, 4.248, -6.048], [0.0, 0.0, -6.048], [0.0, 4.248, -6.048], [-10.618, 0.0, -4.501], [-10.618, 4.248, -4.501], [-6.371, 0.0, -4.501], [-6.371, 4.248, -4.501], [-2.124, 0.0, -4.501], [-2.124, 4.248, -4.501], [-10.618, -2.124, -2.952], [-10.618, 2.124, -2.952], [-6.371, -2.124, -2.952], [-6.371, 2.124, -2.952], [-2.124, 6.372, -2.952], [-2.124, 2.124, -2.952], [-8.495, -2.124, -1.5], [-8.495, 2.124, -1.5], [-4.247, 6.372, -1.5], [-4.247, 2.124, -1.5], [0.0, 6.372, -1.5], [0.0, 2.124, -1.5], [-8.495, 0.0, -0.047], [-8.495, 4.248, -0.047], [-4.247, 0.0, -0.047], [-4.247, 4.248, -0.047], [0.0, 0.0, -0.047], [0.0, 4.248, -0.047], [-10.618, 0.0, 1.5], [-10.618, 4.248, 1.5], [-6.371, 0.0, 1.5], [-6.371, 4.248, 1.5], [-2.124, 0.0, 1.5], [-2.124, 4.248, 1.5], [-10.618, -2.124, 3.048], [-10.618, 2.124, 3.048], [-6.371, -2.124, 3.048], [-6.371, 2.124, 3.048], [-2.124, 6.372, 3.048], [-2.124, 2.124, 3.048], [-8.495, -2.124, 4.501], [-8.495, 2.124, 4.501], [-4.247, 6.372, 4.501], [-4.247, 2.124, 4.501], [0.0, 6.372, 4.501], [0.0, 2.124, 4.501], [-8.495, 0.0, 5.954], [-8.495, 4.248, 5.954], [-4.247, 0.0, 5.954], [-4.247, 4.248, 5.954], [0.0, 0.0, 5.954], [0.0, 4.248, 5.954], [-10.618, 0.0, 7.501], [-10.618, 4.248, 7.501], [-6.371, 0.0, 7.501], [-6.371, 4.248, 7.501], [-2.124, 0.0, 7.501], [-2.124, 4.248, 7.501], [-10.822, -2.146, 9.084], [-10.846, 2.103, 8.898], [-6.011, -2.127, 9.051], [-6.561, 2.132, 9.306], [-2.196, 6.358, 8.999], [-1.818, 2.106, 9.046], [-0.062, 6.144, 10.921], [0.054, 3.09, 11.002], [-9.248, 2.874, 11.012], [-4.004, 7.31, 11.021], [-6.683, 0.406, 11.572], [-6.69, 5.886, 11.565], [-5.187, 3.06, 11.636], [-2.506, 1.548, 11.634], [-10.012, 0.27, 11.642], [-2.484, 4.665, 11.647], [-9.937, -2.616, 11.622], [0.174, 0.188, 11.662], [-3.309, 3.088, 13.33], [-8.295, 0.303, 13.391], [-0.73, 1.652, 13.388], [-5.799, -1.143, 13.383], [-10.895, -1.168, 13.395], [-5.834, 4.539, 13.418], [-5.827, 1.65, 13.471], [-0.714, 4.536, 13.417], [-8.292, -2.571, 13.398], [-10.846, 4.458, 13.378], [-3.254, 0.189, 13.477], [-10.887, 1.685, 13.445], [-0.699, 7.318, 13.492], [-3.248, 5.973, 13.504], [-8.318, 3.1, 13.569], [0.15, 3.083, 14.828], [-2.393, 1.672, 14.842], [-2.383, 4.497, 14.847], [-7.482, -1.146, 14.843], [-10.048, 0.258, 14.841], [-4.926, 3.099, 14.87], [0.168, 0.257, 14.845], [-10.041, -2.569, 14.842], [-4.92, 0.263, 14.882], [-7.477, 1.676, 14.897], [-4.931, 5.921, 14.874], [0.166, 5.91, 14.872], [-7.467, 4.528, 14.89], [-10.017, 3.082, 14.875], [-2.367, 7.342, 14.911], [-3.242, 3.091, 16.268], [-10.894, -1.159, 16.262], [-0.696, 1.676, 16.267], [-0.698, 4.497, 16.273], [-5.792, -1.153, 16.281], [-5.783, 1.678, 16.298], [-8.343, 0.258, 16.28], [-5.783, 4.513, 16.291], [-8.342, -2.562, 16.278], [-10.89, 4.512, 16.272], [-3.242, 0.265, 16.297], [-10.891, 1.669, 16.285], [-3.243, 5.918, 16.299], [-0.686, 7.34, 16.298], [-8.338, 3.097, 16.305], [-4.932, 5.927, 17.724], [-4.931, 0.258, 17.727], [-7.482, -1.154, 17.714], [-10.034, -2.571, 17.712], [0.165, 0.262, 17.72], [-2.381, 7.339, 17.731], [-4.929, 3.093, 17.727], [-7.483, 1.675, 17.726], [-10.033, 0.257, 17.714], [0.162, 3.089, 17.709], [-2.382, 1.677, 17.717], [-7.483, 4.513, 17.724], [-10.033, 3.092, 17.721], [0.164, 5.918, 17.721], [-2.382, 4.504, 17.718], [-5.792, -1.154, 19.156], [-5.791, 1.677, 19.158], [-8.342, 0.26, 19.154], [-10.891, -1.156, 19.15], [-0.693, 1.677, 19.156], [-3.24, 0.262, 19.16], [-5.791, 4.512, 19.154], [-8.343, 3.094, 19.158], [-10.89, 1.676, 19.155], [-0.694, 4.507, 19.154], [-3.24, 3.092, 19.152], [-8.344, -2.567, 19.15], [-10.891, 4.511, 19.156], [-0.692, 7.342, 19.163], [-3.241, 5.925, 19.16], [-4.933, 5.928, 20.591], [-4.931, 0.259, 20.594], [-7.484, -1.153, 20.589], [-10.033, -2.572, 20.59], [0.165, 0.262, 20.6], [-2.38, 7.341, 20.595], [-4.932, 3.092, 20.586], [-7.485, 1.675, 20.588], [-10.03, 0.259, 20.584], [0.163, 3.092, 20.592], [-2.378, 1.675, 20.591], [-7.486, 4.511, 20.583], [-10.034, 3.096, 20.59], [0.163, 5.924, 20.593], [-2.38, 4.51, 20.59]]}, "structure_relaxed_in_r2scan": {"lattice_angstrom": [[0.0, 8.496, 0.0], [-12.742, -4.248, 0.0], [1.18, 0.116, 40.348]], "species": ["W", "W", "W", "W", "W", "W", "W", "W", "W", "W", "W", "W", "W", "W", "W", "C", "C", "C", "C", "C", "C", "C", "C", "C", "C", "C", "C", "C", "C", "C", "W", "W", "W", "W", "W", "W", "W", "W", "W", "W", "W", "W", "W", "W", "W", "P", "P", "P", "P", "P", "P", "P", "As", "In", "In", "In", "In", "In", "In", "As", "As", "As", "As", "As", "As", "In", "In", "In", "In", "In", "In", "P", "P", "P", "P", "P", "P", "In", "In", "In", "In", "In", "In", "As", "As", "As", "As", "As", "As", "In", "In", "In", "In", "In", "In", "P", "P", "P", "P", "P", "P", "In", "In", "In", "In", "In", "In", "As", "As", "As", "As", "As", "As", "In", "In", "In", "In", "In", "In", "P", "P", "P", "P", "P", "P", "In", "In", "In", "In", "In", "In", "As", "As", "As", "As", "As", "As", "In", "In", "In", "In", "In", "In", "In", "In", "In", "In", "P", "P", "P", "P", "P", "P", "P", "P", "W", "W", "W", "W", "W", "W", "W", "W", "W", "W", "W", "W", "W", "W", "W", "C", "C", "C", "C", "C", "C", "C", "C", "C", "C", "C", "C", "C", "C", "C", "W", "W", "W", "W", "W", "W", "W", "W", "W", "W", "W", "W", "W", "W", "W", "C", "C", "C", "C", "C", "C", "C", "C", "C", "C", "C", "C", "C", "C", "C", "W", "W", "W", "W", "W", "W", "W", "W", "W", "W", "W", "W", "W", "W", "W", "C", "C", "C", "C", "C", "C", "C", "C", "C", "C", "C", "C", "C", "C", "C"], "cartesian_positions_angstrom": [[-6.969, 4.378, -18.347], [-9.517, 2.962, -18.341], [-4.417, 2.959, -18.346], [-6.966, 1.538, -18.33], [-9.524, -2.703, -18.341], [-1.856, 4.376, -18.351], [-12.058, 1.542, -18.342], [-12.065, -1.289, -18.343], [-4.417, 5.797, -18.33], [-4.421, 0.128, -18.318], [-9.512, 0.13, -18.323], [-1.862, 7.209, -18.322], [-6.971, -1.287, -18.313], [-1.866, 1.543, -18.322], [-12.065, 4.377, -18.328], [-8.645, 4.387, -16.937], [-6.112, 2.965, -16.945], [-11.207, 0.122, -16.926], [-3.536, 4.378, -16.906], [-3.546, 7.218, -16.886], [-3.558, 1.547, -16.888], [-11.203, 2.954, -16.886], [-0.995, 5.789, -16.916], [-6.11, 0.121, -16.884], [-11.218, -2.69, -16.89], [-1.005, 2.958, -16.908], [-8.645, 1.541, -16.868], [-6.122, 5.79, -16.872], [-8.662, -1.277, -16.864], [-1.011, 0.137, -16.854], [-6.971, 4.337, -15.556], [-1.856, 4.375, -15.558], [-9.539, -2.756, -15.538], [-9.513, 3.011, -15.53], [-4.477, 2.972, -15.547], [-6.937, 1.578, -15.513], [-12.059, 1.531, -15.524], [-4.422, 0.128, -15.494], [-12.088, -1.28, -15.525], [-4.418, 5.778, -15.489], [-7.003, -1.289, -15.459], [-1.805, 7.175, -15.483], [-1.843, 1.586, -15.457], [-9.574, 0.156, -15.465], [-12.058, 4.38, -15.46], [-3.35, 4.342, -13.715], [-8.842, -1.365, -13.71], [-8.581, 1.727, -13.684], [-3.406, 7.113, -13.679], [-3.605, 1.736, -13.642], [-0.182, 7.064, -13.628], [-0.203, 1.645, -13.609], [-6.198, 5.616, -13.574], [-9.71, 4.352, -13.038], [-5.616, -0.035, -12.929], [0.196, 4.341, -12.867], [-8.73, 0.118, -11.579], [-0.319, 0.088, -11.499], [-4.162, 4.177, -11.29], [-10.608, 4.302, -10.563], [-6.649, 4.152, -10.649], [-1.725, 4.25, -10.499], [-6.394, -0.021, -10.451], [-11.039, 0.062, -10.533], [-2.646, 0.017, -10.487], [-10.63, -2.058, -8.962], [-10.631, 2.149, -8.955], [-6.36, -2.3, -8.988], [-6.358, 2.212, -8.936], [-2.108, 6.432, -8.98], [-2.104, 2.075, -8.964], [-8.495, -2.124, -7.501], [-8.495, 2.124, -7.501], [-4.247, 6.372, -7.501], [-4.247, 2.124, -7.501], [0.0, 6.372, -7.501], [0.0, 2.124, -7.501], [-8.495, 0.0, -6.048], [-8.495, 4.248, -6.048], [-4.247, 0.0, -6.048], [-4.247, 4.248, -6.048], [0.0, 0.0, -6.048], [0.0, 4.248, -6.048], [-10.618, 0.0, -4.501], [-10.618, 4.248, -4.501], [-6.371, 0.0, -4.501], [-6.371, 4.248, -4.501], [-2.124, 0.0, -4.501], [-2.124, 4.248, -4.501], [-10.618, -2.124, -2.952], [-10.618, 2.124, -2.952], [-6.371, -2.124, -2.952], [-6.371, 2.124, -2.952], [-2.124, 6.372, -2.952], [-2.124, 2.124, -2.952], [-8.495, -2.124, -1.5], [-8.495, 2.124, -1.5], [-4.247, 6.372, -1.5], [-4.247, 2.124, -1.5], [0.0, 6.372, -1.5], [0.0, 2.124, -1.5], [-8.495, 0.0, -0.047], [-8.495, 4.248, -0.047], [-4.247, 0.0, -0.047], [-4.247, 4.248, -0.047], [0.0, 0.0, -0.047], [0.0, 4.248, -0.047], [-10.618, 0.0, 1.5], [-10.618, 4.248, 1.5], [-6.371, 0.0, 1.5], [-6.371, 4.248, 1.5], [-2.124, 0.0, 1.5], [-2.124, 4.248, 1.5], [-10.618, -2.124, 3.048], [-10.618, 2.124, 3.048], [-6.371, -2.124, 3.048], [-6.371, 2.124, 3.048], [-2.124, 6.372, 3.048], [-2.124, 2.124, 3.048], [-8.495, -2.124, 4.501], [-8.495, 2.124, 4.501], [-4.247, 6.372, 4.501], [-4.247, 2.124, 4.501], [0.0, 6.372, 4.501], [0.0, 2.124, 4.501], [-8.495, 0.0, 5.954], [-8.495, 4.248, 5.954], [-4.247, 0.0, 5.954], [-4.247, 4.248, 5.954], [0.0, 0.0, 5.954], [0.0, 4.248, 5.954], [-10.618, 0.0, 7.501], [-10.618, 4.248, 7.501], [-6.371, 0.0, 7.501], [-6.371, 4.248, 7.501], [-2.124, 0.0, 7.501], [-2.124, 4.248, 7.501], [-10.76, -2.169, 9.08], [-10.833, 2.114, 8.943], [-5.899, -2.141, 9.052], [-6.572, 2.128, 9.313], [-2.107, 6.371, 9.0], [-1.928, 2.118, 9.076], [-0.063, 6.119, 10.942], [0.11, 3.009, 11.004], [-9.129, 2.839, 10.961], [-3.891, 7.223, 11.056], [-6.715, 0.338, 11.611], [-6.704, 5.917, 11.607], [-5.196, 3.056, 11.675], [-2.501, 1.553, 11.67], [-10.095, 0.304, 11.698], [-2.462, 4.658, 11.695], [-9.908, -2.694, 11.677], [0.197, 0.131, 11.707], [-3.302, 3.078, 13.381], [-8.319, 0.263, 13.465], [-0.726, 1.63, 13.445], [-5.783, -1.175, 13.478], [-10.899, -1.193, 13.46], [-5.826, 4.537, 13.498], [-5.827, 1.604, 13.526], [-0.694, 4.526, 13.496], [-8.288, -2.58, 13.468], [-10.839, 4.431, 13.452], [-3.243, 0.162, 13.518], [-10.896, 1.686, 13.521], [-0.715, 7.301, 13.554], [-3.242, 5.966, 13.567], [-8.31, 3.076, 13.575], [0.148, 3.068, 14.858], [-2.393, 1.65, 14.851], [-2.38, 4.485, 14.859], [-7.478, -1.163, 14.881], [-10.034, 0.238, 14.866], [-4.928, 3.078, 14.876], [0.178, 0.237, 14.863], [-10.025, -2.584, 14.867], [-4.915, 0.245, 14.906], [-7.477, 1.655, 14.905], [-4.928, 5.905, 14.91], [0.175, 5.899, 14.904], [-7.466, 4.503, 14.902], [-9.987, 3.067, 14.904], [-2.353, 7.334, 14.945], [-3.238, 3.076, 16.298], [-10.894, -1.177, 16.302], [-0.697, 1.656, 16.304], [-0.692, 4.483, 16.317], [-5.787, -1.17, 16.334], [-5.785, 1.661, 16.332], [-8.339, 0.243, 16.321], [-5.783, 4.494, 16.329], [-8.333, -2.584, 16.319], [-10.882, 4.493, 16.319], [-3.239, 0.245, 16.332], [-10.881, 1.654, 16.33], [-3.234, 5.908, 16.343], [-0.683, 7.323, 16.342], [-8.329, 3.078, 16.341], [-4.928, 5.911, 17.75], [-4.93, 0.245, 17.751], [-7.478, -1.171, 17.744], [-10.03, -2.587, 17.733], [0.168, 0.248, 17.737], [-2.377, 7.327, 17.755], [-4.924, 3.077, 17.738], [-7.479, 1.658, 17.746], [-10.029, 0.24, 17.735], [0.165, 3.071, 17.735], [-2.379, 1.663, 17.733], [-7.477, 4.496, 17.745], [-10.026, 3.077, 17.747], [0.17, 5.904, 17.746], [-2.38, 4.488, 17.737], [-5.788, -1.17, 19.177], [-5.786, 1.66, 19.172], [-8.336, 0.243, 19.171], [-10.886, -1.175, 19.16], [-0.691, 1.659, 19.165], [-3.238, 0.244, 19.177], [-5.785, 4.494, 19.168], [-8.336, 3.077, 19.172], [-10.882, 1.66, 19.167], [-0.691, 4.49, 19.162], [-3.235, 3.075, 19.162], [-8.338, -2.586, 19.166], [-10.885, 4.493, 19.167], [-0.687, 7.324, 19.176], [-3.236, 5.91, 19.176], [-4.928, 5.913, 20.603], [-4.929, 0.242, 20.602], [-7.48, -1.169, 20.604], [-10.028, -2.59, 20.596], [0.169, 0.247, 20.604], [-2.377, 7.328, 20.602], [-4.926, 3.075, 20.589], [-7.48, 1.656, 20.599], [-10.026, 0.242, 20.593], [0.169, 3.074, 20.589], [-2.377, 1.658, 20.599], [-7.481, 4.495, 20.587], [-10.024, 3.079, 20.597], [0.172, 5.907, 20.594], [-2.379, 4.494, 20.59]]}}], "notes_on_the_results": {"notes": ["in cells 1 and 2 the two interfaces together are rich in the semiconductor's anions, as the search could choose among a face's endings and add atoms; a real contact with fewer to draw on could have another barrier", "at electron barriers under 0.10 eV the Fermi level is inside r²SCAN's own conduction band, whose electrons may hold the barrier up", "the search could add or remove atoms at the chemical potentials given, as if from a reservoir, and the interface energy includes what that gained; had the two crystals been their only source, with pure elements left over or the alloy's proportions shifted, the same cells would give 2.46 J/m², or less if those elements reacted in turn", "along (001) this ordered alloy is a stack of pure planes, and the search tried only three of each face's four endings, so which parent compound's layer meets the contact, and a surplus of up to a plane, may come from that limit or from only a slight preference"]}, "run_times": ["structure search with the learned potential PET-MAD, 6 runs (78 to 245 atoms): 630 to 1,514 s each on 16 vCPUs (AMD EPYC).", "r²SCAN relaxation in our DFT code (200 atoms): 459 s on 16 vCPUs (AMD EPYC).", "r²SCAN single point in our DFT code (200 atoms): 268 s on 60 vCPUs (AMD EPYC).", "r²SCAN relaxation in our DFT code (245 atoms): 446 s on 60 vCPUs (Intel Xeon).", "r²SCAN single point in our DFT code (245 atoms): 214 s on 60 vCPUs (AMD EPYC)."]}